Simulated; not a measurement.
{"material": "amorphous SiO₂/largely crystalline HfO₂ with an oxide layer of 50% Eu and 50% Lu, at 10.9×10¹⁴ cations/cm²", "family": "thinner and thicker dipole layers between amorphous silica and largely crystalline hafnia", "design": {"dopant": "Eu", "codopant": "Lu", "share": 50, "cations": 12}, "added_cations_1e14_per_cm2": {"Eu": 5.44, "Lu": 5.44}, "method": "Learned potentials made this structure. NEP89 quenched the two films, and PET-MAD relaxed them, and then, with every mass set to 25 u, melted the middle of the stack at 5000 K, held it at 3200 K for 4.5 ps, cooled it to 1400 K in 9 ps and then to 100 K, and relaxed it. r²SCAN in VASP at 420 eV (PAW, Γ point, dipole correction) then relaxed it for up to 12 steps, towards 0.12 eV/Å. Atoms tagged 0 stayed where the potentials put them, and those tagged 2 moved as one body. A threshold shift is the vacuum step of a blank, which is the same stack with a layer of HfO₂, less this stack's. The learned potential is poor for open 4f shells, so it melted Y in place of Eu, and only the DFT relaxation tells the two apart. There Eu is trivalent, with its 4f electrons held in the core, so their levels are left out of the gap. Our DFT code has no PAW file of Eu, Gd or Yb with 4f in the core, so VASP calculated these cells. The undoped ones are our DFT code's. The blank's layer has as many cations as this one. What HSE06 adds to the blank is taken from a blank with eight. No cell was tested for whether bonds still join the silica to the hafnia.", "check_against_measurements": "At this dose the method failed its check. With La, Al and Y, mean shifts from the blank were 0.37 V off, where predicting no shift gives 0.29, though the three came out in the measured order. From the stack with no layer, which wasn't the check's zero, they were 0.20 V off. The measured values were interpolated or scaled from other doses, and the other elements and quantities are unchecked at this one. No measured shift was compared for Eu. No measured shift was compared for Lu.", "limits": "There is no silicon channel, gate metal or fixed charge, and the layer was put at the interface by hand. The potentials have no explicit long-range electrostatics. PET-MAD's energies favour large dipoles more than r²SCAN's do, so it probably exaggerates differences between layers. The slab's free faces can set its gap. The melt's height is fixed by an assumed volume for each oxide, which the added thickness mostly repeats.", "note": "This is one small glass. Its step scatters from glass to glass by 0.6 to 1.2 V, depending on the layer, so only the mean of many is a prediction. A state's shares are of its weight inside VASP's PAW spheres, and another division would give other shares.", "zero_of_the_shifts": "The blank only adds HfO₂ to HfO₂, which should shift nothing, yet its vacuum step lies 0.41 ± 0.05 V from that of the stack with no layer, for an unknown cause. So the zero of these shifts is unsure by about that much, and those from the blank were mostly more negative than the measured ones.", "threshold_shift_of_all_cells_V": {"mean": -0.545, "standard_error": 0.083, "cells": 128, "mean_from_the_stack_with_no_layer": -0.135}, "r2SCAN": {"vacuum_step_hafnia_less_silica_eV": -0.526, "slab_gap_eV": 3.305, "highest_filled_state_shares": {"Si": 0.0, "O": 0.75, "Hf": 0.0, "Lu": 0.06, "Eu": 0.19}, "lowest_empty_state_shares": {"Si": 0.0, "O": 0.14, "Hf": 0.86, "Lu": 0.0, "Eu": 0.0}, "threshold_shift_V": -1.131, "largest_force_left_eV_per_angstrom": 0.427, "dopants": {"Eu": {"effective_coordination_number": 4.84, "oxygen_bond_angstrom": 2.3, "share_of_its_oxygens_on_Si": 0.19, "share_of_its_oxygens_on_Hf": 0.57}, "Lu": {"effective_coordination_number": 5.42, "oxygen_bond_angstrom": 2.202, "share_of_its_oxygens_on_Si": 0.11, "share_of_its_oxygens_on_Hf": 0.7}}, "Si_O_Si_bridges": 45, "oxygens_on_one_Si": 6, "O_O_bonds": 0}, "structure_from_the_learned_potentials": {"cell_angstrom": [10.5, 10.5, 30.0], "elements": "Si O Si Si Si O O O O Si O O Si O O O O O Si O O Si O O Si Si O Si O Si O O O O Si O O Si O Si O O O Si Si O Si Si Si O Si O O O Si O O O O O O O O Si O O O O O Si O O Hf O Hf O O O O O O Hf O O O Hf Hf O Hf O O Hf Hf Hf O O Hf O Hf O O Hf Hf Hf O Hf O O O Hf O O Hf Hf Hf O O O O O O Hf O O Hf O O O O O O O O O O Hf O O Hf Hf O O O O O O O O Lu Lu Lu O O Eu O Eu Eu Lu O O O O O O Eu O O Eu O O Eu Lu Lu O", "tags": "000010011100010000011100110110011101101110000110110000111001101111001000221212122212212122222111211121122122221122122121122111222221111112111111111111111111111111111111111111", "positions_angstrom": [[8.664, 9.329, 6.066], [10.185, 8.838, 6.005], [7.684, 6.596, 5.919], [7.259, 2.282, 8.345], [7.674, 8.991, 11.496], [2.057, 10.131, 5.987], [5.978, 1.662, 7.551], [3.095, 5.402, 11.562], [3.56, 9.75, 12.154], [2.796, 2.376, 8.9], [9.453, 3.037, 5.072], [3.985, 9.291, 7.462], [4.941, 5.082, 6.092], [10.042, 10.258, 9.32], [10.035, 4.465, 7.321], [1.264, 8.725, 8.051], [8.048, 9.364, 7.586], [1.68, 3.224, 8.118], [7.469, 8.053, 8.386], [8.651, 10.329, 11.518], [3.772, 7.353, 9.674], [1.951, 9.782, 12.192], [6.226, 5.941, 5.576], [8.746, 0.332, 5.456], [5.289, 4.33, 8.971], [4.302, 6.394, 10.919], [8.416, 2.32, 7.23], [9.194, 0.751, 10.291], [4.161, 3.188, 9.151], [5.539, 1.998, 6.006], [4.389, 0.881, 5.735], [8.008, 8.042, 12.723], [10.221, 7.55, 9.822], [7.902, 1.426, 9.574], [3.386, 0.126, 6.777], [2.277, 2.025, 10.392], [0.383, 4.986, 9.713], [2.026, 5.938, 5.94], [3.729, 3.518, 18.879], [4.831, 10.341, 11.332], [6.776, 3.711, 8.892], [6.88, 1.986, 5.083], [7.811, 8.13, 5.318], [4.512, 8.522, 8.764], [0.859, 4.606, 8.235], [10.169, 1.911, 10.916], [1.143, 2.132, 11.544], [1.22, 8.806, 6.429], [1.688, 5.213, 12.434], [5.215, 7.038, 12.026], [9.922, 4.499, 5.692], [8.8, 5.603, 5.297], [1.813, 5.718, 7.541], [5.887, 7.891, 8.245], [10.036, 6.102, 10.598], [1.401, 3.573, 12.29], [5.002, 1.397, 11.784], [4.932, 5.23, 7.696], [3.539, 5.602, 5.474], [1.438, 9.297, 10.742], [1.474, 8.928, 13.468], [0.9, 5.006, 5.176], [4.729, 9.803, 9.804], [0.493, 8.93, 9.468], [7.666, 8.348, 9.988], [8.573, 5.701, 11.014], [4.967, 3.49, 5.782], [1.839, 7.519, 5.687], [6.242, 9.712, 11.886], [8.409, 1.913, 5.659], [7.998, 6.759, 7.534], [3.024, 1.074, 8.02], [6.331, 5.213, 23.402], [7.443, 3.463, 23.111], [10.134, 0.133, 20.754], [10.164, 10.461, 22.914], [5.846, 6.882, 19.11], [7.774, 1.714, 24.925], [3.658, 5.162, 20.906], [4.965, 1.711, 24.877], [10.163, 3.456, 22.91], [3.667, 10.46, 24.5], [3.358, 8.655, 21.208], [2.195, 10.46, 23.108], [7.445, 10.466, 23.112], [10.054, 6.769, 20.775], [1.08, 1.71, 23.391], [6.146, 5.323, 21.252], [1.081, 8.711, 23.393], [2.523, 8.712, 24.923], [2.522, 1.713, 24.917], [8.919, 3.461, 24.498], [1.081, 5.209, 23.392], [7.321, 5.428, 19.427], [2.993, 8.045, 15.944], [2.61, 5.348, 17.09], [6.332, 8.715, 23.4], [7.948, 10.22, 15.125], [7.062, 4.106, 15.268], [0.784, 3.573, 18.949], [4.915, 10.464, 22.917], [4.63, 6.94, 20.818], [1.566, 7.444, 14.826], [8.918, 10.463, 24.5], [7.776, 5.212, 24.928], [10.397, 3.451, 20.751], [10.217, 1.712, 24.87], [4.966, 5.212, 24.876], [2.193, 6.961, 23.11], [6.329, 1.714, 23.401], [8.965, 3.806, 16.169], [10.338, 7.188, 15.774], [3.668, 6.96, 24.502], [3.665, 3.461, 24.5], [7.037, 8.709, 19.254], [10.162, 6.96, 22.91], [4.965, 8.71, 24.873], [8.293, 5.93, 17.781], [2.522, 5.21, 24.922], [8.278, 7.347, 20.119], [3.628, 1.731, 20.72], [8.921, 6.961, 24.501], [7.775, 8.717, 24.927], [5.429, 5.224, 16.304], [4.818, 3.445, 20.665], [6.101, 1.648, 21.256], [4.914, 6.961, 22.917], [10.217, 5.209, 24.867], [4.914, 3.461, 22.918], [2.194, 3.462, 23.105], [10.217, 8.706, 24.869], [7.613, 6.066, 14.622], [9.016, 4.927, 20.425], [5.965, 8.715, 21.12], [8.388, 10.091, 19.943], [2.041, 8.681, 19.661], [0.913, 5.213, 21.271], [7.443, 6.964, 23.117], [4.591, 10.442, 20.783], [7.376, 1.55, 19.518], [0.545, 8.685, 21.204], [5.915, 0.061, 19.159], [4.99, 0.204, 14.844], [6.526, 3.485, 19.371], [0.677, 1.173, 15.782], [0.504, 6.162, 11.928], [0.837, 10.38, 19.215], [3.336, 7.163, 19.103], [2.411, 1.581, 18.896], [2.291, 5.175, 19.236], [4.243, 6.778, 17.109], [2.002, 5.69, 13.935], [5.274, 5.201, 10.318], [10.144, 5.28, 17.094], [3.511, 1.435, 17.063], [8.151, 7.996, 15.507], [2.674, 0.881, 15.128], [9.136, 1.596, 15.877], [0.702, 6.943, 19.155], [0.924, 1.715, 21.267], [7.876, 2.43, 14.268], [1.51, 0.866, 12.531], [5.958, 2.641, 16.184], [6.848, 8.697, 17.252], [4.303, 3.332, 12.671], [9.037, 1.972, 20.515], [7.87, 1.286, 17.647], [5.835, 0.477, 16.79], [6.047, 4.236, 13.368], [3.363, 10.105, 19.15], [6.708, 0.739, 13.677], [4.046, 3.576, 16.561], [7.087, 6.036, 12.544], [3.41, 2.855, 14.504]]}, "structure_after_r2SCAN": {"cell_angstrom": [10.5, 10.5, 30.0], "elements": "Si O Si Si Si O O O O Si O O Si O O O O O Si O O Si O O Si Si O Si O Si O O O O Si O O Si O Si O O O Si Si O Si Si Si O Si O O O Si O O O O O O O O Si O O O O O Si O O Hf O Hf O O O O O O Hf O O O Hf Hf O Hf O O Hf Hf Hf O O Hf O Hf O O Hf Hf Hf O Hf O O O Hf O O Hf Hf Hf O O O O O O Hf O O Hf O O O O O O O O O O Hf O O Hf Hf O O O O O O O O Lu Lu Lu O O Eu O Eu Eu Lu O O O O O O Eu O O Eu O O Eu Lu Lu O", "tags": "000010011100010000011100110110011101101110000110110000111001101111001000221212122212212122222111211121122122221122122121122111222221111112111111111111111111111111111111111111", "positions_angstrom": [[8.664, 9.329, 6.066], [10.185, 8.838, 6.005], [7.684, 6.596, 5.919], [7.259, 2.282, 8.345], [7.703, 9.006, 11.464], [2.057, 10.131, 5.987], [5.978, 1.662, 7.551], [2.981, 5.355, 11.258], [3.577, 10.012, 12.099], [2.79, 2.371, 8.91], [9.453, 3.037, 5.072], [3.985, 9.291, 7.462], [4.941, 5.082, 6.092], [10.06, 10.223, 9.308], [10.035, 4.465, 7.321], [1.264, 8.725, 8.051], [8.048, 9.364, 7.586], [1.68, 3.224, 8.118], [7.469, 8.053, 8.386], [8.66, 10.359, 11.485], [3.741, 7.35, 9.615], [1.988, 9.75, 12.136], [6.226, 5.941, 5.576], [8.746, 0.332, 5.456], [5.292, 4.335, 8.961], [4.22, 6.383, 10.857], [8.416, 2.32, 7.23], [9.208, 0.746, 10.237], [4.15, 3.211, 9.202], [5.539, 1.998, 6.006], [4.389, 0.881, 5.735], [8.091, 7.985, 12.603], [10.229, 7.52, 9.785], [7.893, 1.391, 9.539], [3.386, 0.126, 6.777], [2.289, 1.976, 10.392], [0.382, 4.956, 9.703], [2.026, 5.938, 5.94], [4.274, 3.508, 18.186], [4.924, 10.377, 11.277], [6.772, 3.708, 8.886], [6.88, 1.986, 5.083], [7.811, 8.13, 5.318], [4.512, 8.522, 8.764], [0.859, 4.606, 8.235], [10.163, 1.931, 10.802], [1.107, 2.092, 11.512], [1.22, 8.806, 6.429], [1.687, 5.152, 12.297], [5.072, 6.956, 12.049], [9.922, 4.499, 5.692], [8.8, 5.603, 5.297], [1.813, 5.718, 7.541], [5.887, 7.891, 8.245], [10.025, 6.078, 10.554], [1.359, 3.531, 12.222], [5.246, 1.449, 11.443], [4.932, 5.23, 7.696], [3.539, 5.602, 5.474], [1.495, 9.209, 10.706], [1.745, 8.812, 13.411], [0.9, 5.006, 5.176], [4.737, 9.775, 9.785], [0.504, 8.895, 9.466], [7.691, 8.348, 9.965], [8.534, 5.691, 10.82], [4.967, 3.49, 5.782], [1.839, 7.519, 5.687], [6.271, 9.662, 11.831], [8.409, 1.913, 5.659], [7.998, 6.759, 7.534], [3.024, 1.074, 8.02], [6.862, 5.1, 22.651], [7.974, 3.351, 22.361], [10.666, 0.014, 20.029], [10.695, 10.348, 22.163], [6.328, 6.774, 18.471], [8.304, 1.602, 24.175], [4.176, 5.059, 20.237], [5.495, 1.598, 24.127], [10.694, 3.344, 22.159], [4.198, 10.348, 23.75], [3.864, 8.575, 20.501], [2.726, 10.347, 22.358], [7.975, 10.353, 22.361], [10.586, 6.678, 20.046], [1.61, 1.598, 22.64], [6.705, 5.192, 20.503], [1.612, 8.598, 22.643], [3.054, 8.599, 24.172], [3.053, 1.6, 24.166], [9.45, 3.348, 23.748], [1.612, 5.097, 22.641], [7.791, 5.316, 18.648], [3.577, 8.189, 15.716], [3.197, 5.448, 16.389], [6.863, 8.602, 22.649], [8.276, 10.328, 14.666], [7.618, 4.035, 14.886], [1.446, 3.427, 18.308], [5.446, 10.351, 22.167], [5.125, 6.839, 20.145], [2.137, 7.322, 14.772], [9.449, 10.35, 23.75], [8.306, 5.099, 24.177], [10.934, 3.328, 20.001], [10.748, 1.599, 24.119], [5.496, 5.099, 24.126], [2.724, 6.848, 22.359], [6.86, 1.601, 22.65], [9.241, 3.695, 16.093], [10.829, 7.172, 15.487], [4.198, 6.847, 23.751], [4.196, 3.348, 23.75], [7.547, 8.56, 18.65], [10.693, 6.847, 22.159], [5.496, 8.598, 24.122], [8.645, 6.231, 17.072], [3.053, 5.098, 24.172], [8.743, 7.161, 19.552], [4.155, 1.645, 19.964], [9.452, 6.848, 23.751], [8.306, 8.604, 24.176], [6.041, 5.072, 16.006], [5.345, 3.35, 19.94], [6.595, 1.566, 20.563], [5.445, 6.848, 22.166], [10.748, 5.096, 24.116], [5.445, 3.348, 22.167], [2.725, 3.35, 22.354], [10.748, 8.593, 24.119], [8.017, 5.912, 14.172], [9.689, 4.809, 19.227], [6.484, 8.58, 20.436], [8.937, 9.929, 19.236], [2.58, 8.58, 18.921], [1.374, 5.108, 20.544], [7.974, 6.852, 22.366], [5.063, 10.351, 20.078], [7.876, 1.42, 18.902], [1.072, 8.555, 20.459], [6.456, -0.106, 18.588], [5.292, 0.19, 14.278], [7.056, 3.356, 18.673], [1.147, 1.168, 15.707], [0.448, 6.092, 11.904], [1.355, 10.254, 18.513], [3.862, 7.05, 18.48], [2.831, 1.492, 18.211], [2.874, 5.088, 18.529], [4.975, 6.821, 16.619], [2.252, 5.631, 13.699], [5.306, 5.249, 10.284], [10.567, 5.268, 16.786], [4.076, 1.426, 16.541], [8.604, 7.912, 15.038], [3.069, 0.718, 14.717], [9.611, 1.537, 15.454], [1.22, 6.837, 18.429], [1.454, 1.604, 20.522], [8.654, 2.607, 13.813], [1.371, 0.776, 12.464], [6.423, 2.46, 15.343], [7.03, 8.528, 16.651], [4.448, 3.378, 12.233], [9.588, 1.849, 19.785], [8.274, 1.163, 17.055], [6.225, 0.256, 16.221], [6.33, 4.085, 12.964], [3.876, 10.02, 18.438], [7.039, 1.167, 13.307], [4.572, 3.503, 15.975], [7.098, 5.982, 12.306], [3.669, 2.802, 14.095]]}, "run_times": ["melt and quench of 2 cells with the learned potential PET-MAD, 64 runs (174 atoms): 2,977 to 5,186 s each on 4 vCPUs (AMD EPYC, Intel Xeon).", "r²SCAN relaxation in VASP, 128 runs (174 atoms): 2,202 to 7,858 s each on 16 vCPUs (AMD EPYC, Intel Xeon).", "HSE06 single point in VASP, 4 runs (174 atoms): 1,638 to 2,605 s each on 16 vCPUs (AMD EPYC, Intel Xeon)."]}